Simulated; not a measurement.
{"formula": "SnGe2F6", "space_group": "C2/c", "property": "electric field gradients and quadrupole couplings", "method": {"name": "r²SCAN+rVV10", "program": "dft", "known_error": "In our tests on 74 crystals, 83 quadrupole couplings of various elements lay typically 10% from the measured ones, and within 25% four times in five, though small ones can be far off."}, "notes": ["The gradients are for atoms at rest. Vzz is the tensor's principal value of largest size. A coupling is the size of eQVzz/h, for the isotope's tabulated quadrupole moment Q (Stone, IAEA, INDC(NDS)-0833, 2021). A site's number counts its element's sites in the structure's order.", "Spin–orbit coupling is left out, which can move the gradients at and beside Sn. In our tests it moved some heavy elements' by next to nothing, and Bi's in Bi₂Se₃ by over half.", "The remaining notes are on the crystal's structure and ground state.", "The gap of a halide in r²SCAN+rVV10 is typically 25 to 35% too narrow, by our tests."], "caution": "The crystal's structure or ground state is in some doubt; see the notes after the results.", "structure": {"cell": {"a": 10.652, "b": 9.67, "c": 7.577, "beta": 132.75}, "sites": [["Sn", "4e", 0, 0.1089, 0.25], ["Ge", "8f", 0.1555, 0.3749, 0.0901], ["F", "8f", 0.1058, 0.0701, 0.7139], ["F", "8f", 0.2062, 0.4032, 0.3788], ["F", "8f", 0.2293, 0.1965, 0.183]], "relaxed_in": "r²SCAN+rVV10", "starting_structure": "a calculated one from the Alexandria database"}, "values": {"sites": {"Sn": {"Vzz_1e21_V_per_m2": -13.5, "asymmetry": 0.78}, "Ge": {"Vzz_1e21_V_per_m2": -19.3, "asymmetry": 0.43, "Vzz_axis": "at 42° to its shortest bond (to F)", "isotope": "73Ge", "quadrupole_coupling_size_MHz": 91.4, "highest_NQR_line_MHz": 15.0}, "F1": {"Vzz_1e21_V_per_m2": 9.89, "asymmetry": 0.52}, "F2": {"Vzz_1e21_V_per_m2": 9.17, "asymmetry": 0.41}, "F3": {"Vzz_1e21_V_per_m2": 9.51, "asymmetry": 0.38}}}, "ground_state": {"method": "r²SCAN+rVV10", "program": "dft", "energy_above_hull_meV_per_atom": 81, "magnetic_order": "none"}, "notes_on_the_results": {"notes": ["By Löwdin's projections, Ge's p orbital along the axis of Vzz holds 0.63 electrons, and the two across it 0.34 each on average. These counts move charge from anions to cations, so they compare only between sites with like neighbours, and to about 0.03 electron. In our tests such counts followed large changes of a gradient, but not always those of about 10%.", "The remaining notes are on the crystal's structure and ground state.", "Started from a learned potential's guess instead, DFT relaxes the crystal into another form, with space group C2/c and 17.38 Å³ per atom, which is 10 meV per atom lower, and which the energy above the hull doesn't count."]}, "run_times": {"this_property": ["r²SCAN+rVV10 single point with electric field gradients (18 atoms, 144 k-points): 15 s on 16 vCPUs (AMD EPYC).", "r²SCAN+rVV10 single point (18 atoms, 144 k-points): 13 s on 16 vCPUs (AMD EPYC).", "Together these used 7.5 vCPU-minutes."]}}